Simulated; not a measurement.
{"step": "SiBrI3* → SiI3* + Br*", "face": "C54-TiSi₂(131)", "about": "Part of a network of reactions for the thermal atomic layer deposition of TiSi2 on itself. The slab was cut from the crystal at rev-vdW-DF2's lattice (a = 4.805, b = 8.267, c = 8.541 Å), and is 7.5 Å thick, with its lowest 50% of atoms held and Si and Ti outermost. In rev-vdW-DF2 its surface energy is 10% above that of the lowest face that was tried, (111), at chemical potentials midway between those of the film's equilibria with its two neighbouring solids. In rev-vdW-DF2's tests of this slab with Cl, CO and an adatom, a finer k-mesh than the energies' moved an energy of adsorption by up to 0.01 eV (0.8%), a wider cell (where the site was the same) by 0.008 eV (0.5%), and more held layers by 0.01 eV (0.7%), where the percentages are of those energies' mean size. By rev-vdW-DF2's static energies this ending would take up more Si even at the film's Si-poor limit, so a lone fragment here binds to a face that would probably be partly covered. The film is taken to be this form of the crystal, though it may grow in another, or be amorphous.", "method": "Plane-wave PAW DFT in our DFT code. rev-vdW-DF2 made the structures and vibrations, from starts that learned potentials proposed, and r²SCAN+rVV10, optB88-vdW and RPBE are single points on those structures. optB88-vdW is close kin to rev-vdW-DF2, so their agreement shows little, and RPBE has no dispersion, so it binds large fragments too weakly. A star marks what is adsorbed. Each fragment is alone in its cell on a clean face, where a film that grows is crowded and rough. Energies are electronic, with no zero-point energy unless they say so. The slab is Ti24Si48, with its lowest 36 atoms held, in a cell of 1.11 nm² by 25 Å, with a dipole correction. Its k-mesh is 2×2 shifted for structures and 3×3 shifted for energies, which are extrapolated from a Gaussian smearing of 0.2 eV. Each energy had a search for lower electronic states. rev-vdW-DF2's also tested for a magnet, and the other methods have spin only where it found one. Wavenumbers are with the slab held still, so by the reduced mass the stretch of a bond to one of its atoms is too low, by up to about half where that atom is much the lighter. Reactants and products are each at their lowest found, and apart, from runs that aren't among those timed here. For a metal complex that any cycle doses, a whole silane, H2, O2, O3 and N2O, that is only among the forms in which it lands from the gas. Free molecules and solids were relaxed in rev-vdW-DF2 too, in cells and meshes of their own, and each method has one cutoff for them and the slab. Atoms count as bonded within 1.22 times the sum of their covalent radii plus 0.1 Å, and hollows of different stacking aren't told apart.", "search": "The learned potential PET-MAD began 18 scans and 40 guesses with the bonds half made, and refined the lowest, which it also tried at 24 other places. Another learned potential climbed from 32 copies of the lowest tops. DFT tried 2 of the lowest paths, and a lower one may exist. Moves between sites and conformers are taken to be faster than the step. One calculator jumped between all these structures, which is the likely cause of any warning on its trajectory's energy.", "known_errors": ["Against 15 barriers of small molecules on Ru, Rh, Ir and NiAl, derived from measurements (three are those of functionals that match molecular beams, one of them RPBE), the mean absolute error was 0.41 eV (46% of the mean size) in rev-vdW-DF2, 0.50 (55%) in r²SCAN+rVV10, 0.35 (39%) in optB88-vdW and 0.16 (18%) in RPBE. On average rev-vdW-DF2 put the 7 from the gas 0.56 eV (77%) too low, the 5 splittings on the surface 0.29 eV (31%) too low and the 3 recombinations 0.28 eV (22%) too high. In rev-vdW-DF2, 29 differences between them of over 0.2 eV (0.87 on average) were 58% off, and 86% had the right sign. So rev-vdW-DF2 missed our pass mark (0.2 eV and 25%, with differences under 50% off and 85% right in sign). RPBE met it. Trends between faces are barely tested. No measured case had a halogen, a precursor or a large ligand, or was on Mo or a silicide.", "A random 162 steps were searched again on PET-MAD alone, about three times as hard and from another seed. In rev-vdW-DF2 its top was over 0.1 eV lower (about 14% of a typical barrier) in 24, and that much higher in 11. Only 10 of the lower ones were converged saddles that lead to the products, and those were at most 0.5 eV lower.", "As a test of the program alone, VASP made r²SCAN+rVV10 single points on the same structures for 1099 steps of smaller fragments without spin. Its barriers differed from our DFT code's by a mean 0.004 eV (0.6% of their mean size), and by at most 0.03."], "outcome": "On the lowest proposed path DFT couldn't converge this step's saddle, so the barrier is only an estimate, which may be too high or too low. The top is no stationary point: DFT relaxed it with its reacting coordinates held where PET-MAD's path was highest, and with springs on any other bond within the adsorbate that was about to part. ", "in_rev-vdW-DF2": {"apart": {"Br*": "Br to 1 Ti", "SiI3*": "I to 1 Ti (×2); Si to 1 Si and 2 Ti"}, "at_the_top": {"bonds_to_the_slab_Å": {"Br1–Si(s)": [2.63], "Br1–Ti(s)": [2.78], "Si2–Ti(s)": [2.65], "I3–Ti(s)": [2.89, 2.94], "I5–Ti(s)": [2.74]}, "own_bonds_Å": {"Br1–Si2": 2.82, "Si2–I3": 3.0, "Si2–I4": 2.53, "Si2–I5": 2.82}, "bader_charge_e": -1.15, "bader_charges_e": {"Br1": -0.51, "Si2": 0.59, "I3": -0.43, "I4": -0.39, "I5": -0.41}, "work_function_eV": {"clean": 4.38, "with_it": 4.79}, "d_band_centre_of_the_bonded_atoms_when_clean_eV": 1.09, "largest_move_of_a_slab_atom_Å": 0.37, "wavenumbers_cm-1": "20i 29 33 45 49 69 73 81 86 92 107 111 140 175 317", "structure_Å": "Br1 0.00 0.00 1.93; Si2 -2.44 1.38 2.19; I3 -3.53 -1.43 2.14; I4 -3.24 1.43 4.59; I5 -0.76 3.58 2.66; Ti(s) 0.89 0.80 -0.57; Si(s) -1.30 -0.46 -0.30; Ti(s) -3.70 0.53 0.02; Ti(s) -2.84 -2.42 -0.53; Ti(s) -0.07 3.81 0.02"}}, "notes": ["SiBrI3* has no energy, as it relaxed to SiBrI2* + I*."], "doubts": ["Some of these results are doubtful; see the notes after them."], "notes_on_the_results": {"doubts": ["On PET-MAD the molecule broke as it landed in 101 of 112 tries, so it probably also has a faster way to split than this one."]}, "run_times": ["a search for a fragment's poses with the learned potential PET-MAD (77 atoms): 946 s on 16 vCPUs (Intel Xeon).", "a search for a step's saddles with the learned potential PET-MAD (77 atoms): 1,288 s on 16 vCPUs (AMD EPYC).", "rev-vdW-DF2 search for a saddle and its ends in our DFT code, with the learned potential PET-MAD choosing the steps, 2 runs (77 atoms): 256 to 539 s each on 16 vCPUs (AMD EPYC, Intel Xeon).", "rev-vdW-DF2 relaxation of a slab in our DFT code (72 atoms): 31 s on 16 vCPUs (AMD EPYC).", "rev-vdW-DF2 single point on a slab in our DFT code, with a search for lower electronic states, 3 runs (72 to 77 atoms): 14 to 344 s each on 16 vCPUs (AMD EPYC, Intel Xeon).", "r²SCAN+rVV10 single point on a slab in our DFT code, with a search for lower electronic states, 2 runs (72 to 77 atoms): 104 to 191 s each on 16 vCPUs (AMD EPYC, Intel Xeon).", "optB88-vdW single point on a slab in our DFT code, with a search for lower electronic states, 2 runs (72 to 77 atoms): 31 to 46 s each on 16 vCPUs (AMD EPYC, Intel Xeon).", "RPBE single point on a slab in our DFT code, with a search for lower electronic states, 2 runs (72 to 77 atoms): 40 to 54 s each on 16 vCPUs (Intel Xeon).", "searches for saddles and their ends with a learned potential, and not DFT (77 atoms): 28 s on one shared H100.", "rev-vdW-DF2 force constants of an adsorbate by finite differences in our DFT code (77 atoms): 447 s on 16 vCPUs (Intel Xeon)."]}